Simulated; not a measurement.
{"formula": "BaTmF5", "space_group": "C2/c", "property": "band gap", "method": {"name": "HSE06, without phonons or spin–orbit coupling", "program": "our DFT code"}, "notes": ["Real 4f levels can lie within the gap, and absorb light below it.", "The remaining notes are on the crystal's structure and ground state.", "Tm is calculated as trivalent, with its 4f electrons held in the core, so their moment and levels are left out. Its PAW file is pslibrary's, regenerated with an added f projector that was set by agreement with VASP.", "Tm's empty 4f level may really lie below the conduction band, and narrow the gap."], "values": {"band_gap_eV": 9.66, "gap_type": "direct", "valence_top_at": "Γ", "conduction_bottom_at": "Γ", "least_direct_gap_eV": 9.66}, "structure": {"cell": {"a": 4.391, "b": 15.984, "c": 5.791, "beta": 92.58}, "sites": [["Ba", "4e", 0, 0.1713, 0.25], ["Tm", "4e", 0, 0.4269, 0.25], ["F", "4e", 0, 0.884, 0.25], ["F", "8f", 0.0117, 0.3182, 0.0139], ["F", "8f", 0.2255, 0.4671, 0.5907]], "relaxed_in": "r²SCAN", "starting_structure": "a calculated one from the Alexandria database"}, "ground_state": {"method": "r²SCAN", "program": "our DFT code", "energy_above_hull_meV_per_atom": 5, "band_gap_eV": 8.29, "magnetic_order_without_4f_moments": "none"}, "notes_on_the_results": {"on_the_method": {"known_error": "In our tests on 19 halides to which it gave over 6 eV, HSE06 was 2 eV narrower than the measured gap on average."}}, "run_times": {"this_property": ["Our DFT code, HSE06 single point with band energies (14 atoms, 36 k-points, bands at 6 k-points): 2.8 min on 16 vCPUs (Intel Xeon)."]}}